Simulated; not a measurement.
{"formula": "CuCr2(P2O7)2", "space_group": "P2_1/c", "property": "magnetic ground state among collinear orders", "method": {"name": "r²SCAN+U (U = 3 eV on Cu and 1 eV on Cr)", "program": "dft", "known_error": "On oxides and halides with a U in our tests, it told rightly whether a magnet has a net moment or is an antiferromagnet in 158 of 184, missed measured ordered moments by 0.3 μB on average, and gave an order to 10 of 11 that really have none. Its competing phases and elements may have used any of our builds. Put on one zero, their energies agreed within 0.13 meV per atom in nine of ten, but about one magnetic run in fifty ended in another state."}, "notes": ["The moments are spins alone, and a site's is that within a sphere whose radius is about 0.4 of its atom's shortest bond.", "A label such as O2 counts that element's sites, in the structure's order.", "In our tests on ten oxides and oxychlorides of divalent Cu, the gap in r²SCAN with a U missed measured ones by 0.4 eV on average, and was from 1.0 too narrow to 0.4 too wide."], "caution": "Some of these results are doubtful; see the notes after them.", "values": {"magnetic_order": "antiferromagnetic", "kind_of_order_is_decided_in_this_method": true, "net_moment_μB_per_formula_unit": 0.0, "site_moments_μB": {"Cu": [0.73, -0.73], "Cr": [2.39, -2.39], "O2": [0.05, -0.05], "O4": [0.05, -0.05]}, "list_of_orders": [{"order": "the ground state's order (spins opposed in none of the Cr–Cu pairs at 3.02 Å, none at 4.75 Å, all at 4.99 Å and all of the Cr–Cr pairs at 5.01 Å)", "energy_meV_per_magnetic_atom": -2.3}, {"order": "spins opposed in none of the Cr–Cu pairs at 3.02 Å, all at 4.75 Å, none at 4.99 Å and half of the Cr–Cr pairs at 5.01 Å", "energy_meV_per_magnetic_atom": -1.6}, {"order": "spins opposed in none of the Cr–Cu pairs at 3.02 Å, all at 4.75 Å, all at 4.99 Å and half of the Cr–Cr pairs at 5.01 Å", "energy_meV_per_magnetic_atom": -1.6}, {"order": "parallel spins", "energy_meV_per_magnetic_atom": 0}, {"order": "Cr opposed to Cu (spins opposed in all of the Cr–Cu pairs at 3.02 Å, all at 4.75 Å, all at 4.99 Å and none of the Cr–Cr pairs at 5.01 Å)", "energy_meV_per_magnetic_atom": 0.6}]}, "structure": {"cell": {"a": 6.565, "b": 5.137, "c": 16.544, "beta": 111.15}, "sites": [["Cu", "2a", 0, 0, 0], ["Cr", "4e", 0.2111, 0.2449, 0.8841], ["P", "4e", 0.1146, 0.2532, 0.6698], ["P", "4e", 0.4564, 0.2232, 0.5965], ["O", "4e", 0.0225, 0.5394, 0.8859], ["O", "4e", 0.0451, 0.5187, 0.6213], ["O", "4e", 0.1229, 0.2223, 0.2603], ["O", "4e", 0.2615, 0.2, 0.0127], ["O", "4e", 0.3592, 0.222, 0.6725], ["O", "4e", 0.3645, 0.5798, 0.3801], ["O", "4e", 0.4757, 0.0531, 0.4108]], "relaxed_in": "r²SCAN+U (U = 3 eV on Cu and 1 eV on Cr)", "starting_structure": "a guess, made by putting other elements into another crystal's structure, and relaxing or resizing it with learned potentials"}, "ground_state": {"method": "r²SCAN+U", "program": "dft", "energy_above_hull_meV_per_atom": 0}, "notes_on_the_results": {"notes": ["By their coarse meshes of k-points, the list's energies can be several meV off.", "Spins are parallel out to 4.75 Å, and opposed in all of the Cr–Cr pairs at 4.99 Å and in all of the Cr–Cu pairs at 4.99 Å. The spins form alternating (102) layers, 4.1 Å apart.", "This is the lowest state found from 21 collinear starts. The list's distances and energies, per Cu or Cr atom, are from rougher runs with fewer k-points, on the structure relaxed from parallel spins. With the full k-points, and relaxed only where that promised a gain, this state lies 2.3 meV per Cu or Cr atom below parallel spins. Relaxing this order promised next to no gain, so its structure is the one to which the parallel start relaxed. The list leaves out further states, from −1.3 up.", "The electrons with a U may settle in several states, and this is the lowest that a search found in this cell."]}}